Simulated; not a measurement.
{"formula": "CaIrAsO6", "space_group": "P-31c", "property": "effective masses", "method": {"name": "r²SCAN without spin–orbit coupling or phonons, as the bare bands' conductivity masses, averaged over each edge's carriers at 300 K", "program": "The DFT code and BoltzTraP2 26.3.1", "known_error": "We have no test on magnets or on bands as narrow as its electrons', whose masses depend strongly on the functional, and whose real carriers often hop as small polarons."}, "notes": ["A carrier's mass is the harmonic mean over directions.", "The distance to the next band is the least at one k-point, among the states within 0.1 eV of the edge.", "The moments are held in their order, which a real crystal may have lost at 300 K. Another order, even of nearly the same energy, can halve or double a heavy mass.", "Values are capped at 50 mₑ. A heavier mass is only rough, and the interpolation's noise can make it far too light.", "Coordinates of k are in the reciprocal axes of the conventional cell.", "The remaining notes are on the crystal's structure and ground state.", "With spin–orbit coupling a gap in r²SCAN is usually too narrow, so it needn't be nearer the real one than the gap without.", "The magnetic orders were compared without spin–orbit coupling, which is strong on Ir, and can change which is lowest.", "r²SCAN can choose the wrong magnetic order, or give one to a crystal that really has none."], "caution": "Some of these results are doubtful; see the notes after them.", "structure": {"cell": {"a": 5.041, "c": 10.016}, "sites": [["Ca", "2b", 0, 0, 0], ["Ir", "2c", "1/3", "2/3", 0.25], ["As", "2d", "2/3", "1/3", 0.25], ["O", "12i", 0.017, 0.3803, 0.6464]], "relaxed_in": "r²SCAN", "starting_structure": "a calculated one from the Alexandria database"}, "values": {"electron_mass_mₑ": 9.3, "electron_masses_by_direction_mₑ": {"in the ab plane": 6.2, "along c": "over 50"}, "electron_density_of_states_mass_mₑ": 21, "effective_density_of_conduction_states_at_300_K_per_cm3": 2.4e+21, "conduction_bottom_at": "near k = (0.42, −0.21, 0.44)", "distance_to_the_next_conduction_band_of_its_spin_eV": 0.06, "hole_mass_mₑ": 1.4, "hole_masses_by_direction_mₑ": {"in the ab plane": 0.93, "along c": "over 50"}, "hole_density_of_states_mass_mₑ": 3.4, "effective_density_of_valence_states_at_300_K_per_cm3": 1.6e+20, "valence_top_at": "near k = (0.67, −0.33, 0.33)", "distance_to_the_next_valence_band_of_its_spin_eV": 0.49}, "ground_state": {"method": "r²SCAN", "program": "dft", "energy_above_hull_meV_per_atom": 50, "magnetic_order": "antiferromagnetic", "kind_of_order_is_decided_in_this_method": false}, "notes_on_the_results": {"notes": ["Spin–orbit coupling, which is left out, takes much of r²SCAN's gap, so the real masses may be far from these, and even several times lighter.", "Electrons, whose edge lies at a point near k = (0.42, −0.21, 0.44): 6.22 mₑ in the ab plane and 1900 along c, with a harmonic mean of 9.31. Their density-of-states mass, with all bands and valleys, is 20.7 mₑ. At the edge's own wavevector, the next band of its spin lies 0.30 eV higher. Among the states within 0.1 eV of the edge, that vertical distance falls to about 0.06 eV.", "Holes, whose edge lies at a point near k = (0.67, −0.33, 0.33): 0.93 mₑ in the ab plane and 120 along c, with a harmonic mean of 1.39. Their density-of-states mass, with all bands and valleys, is 3.38 mₑ. At the edge's own wavevector, the next band of its spin lies 0.63 eV lower. Among the states within 0.1 eV of the edge, that vertical distance falls to about 0.49 eV.", "HSE06 puts the conduction bottom at L, so the electrons' masses may differ from these.", "The gap of these bands, 0.17 eV, is well under HSE06's, 1.26, but HSE06 can overstate the gaps of such compounds, so either may be the nearer.", "The real crystal may be a metal, without these band edges.", "The remaining notes are on the crystal's structure and ground state.", "The magnetic order is undecided, since the lowest states are too close to rank with confidence.", "Without a U, the gap in r²SCAN of a compound with moments on an open d shell can be several times too narrow.", "By the formula's charges, its Ir has four 5d electrons, and in an octahedron spin–orbit coupling usually leaves such an ion with no moment (J = 0). So the real crystal may well have no moments on Ir, and no order of them. In our tests K₂OsBr₆ and Ba₂YIrO₆ kept their moments even with the coupling, though both are really non-magnetic (Warzanowski et al., doi:10.1103/PhysRevB.108.125120, 2023; and Hammerath et al., arXiv:1707.06027, 2017)."]}, "run_times": {"this_property": ["r²SCAN single point with band energies, 6 runs (18 atoms, 256 k-points, spin-polarised): from 20 s (bands at 35 k-points) to 75 s (bands at 320 k-points) on 16 vCPUs (AMD EPYC), summing to 4.3 min.", "BoltzTraP2, band interpolation and Boltzmann transport (18 atoms, 6 bands, 370 irreducible k-points): 7 s on 4 vCPUs (AMD EPYC).", "Together these used 69 vCPU-minutes."]}}